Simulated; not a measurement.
{"formula": "CaZn13", "space_group": "Fm-3c", "property": "relaxed structure and formation energy", "method": {"name": "r²SCAN", "program": "dft", "known_error": "On alloys and other crystals with few anions or none in our tests, it missed measured formation enthalpies by 0.05 eV per atom and volumes by 1.5% on average. Its competing phases and elements may have used one too. Put on one zero, their energies agreed within 0.13 meV per atom in nine of ten, but about one magnetic run in fifty ended in another state."}, "notes": ["A learned potential took the relaxation's first steps, and DFT finished it. No distortion of lower symmetry was looked for, except any that an order of spins or orbitals brings, so the crystal may be unstable against one.", "The hull is built from a list of measured and predicted phases of these elements, in the same method. Most of those were relaxed by a learned potential and then loosely by DFT, which in a few left the potential's cell as it was.", "The states at the Fermi level are averaged over about 0.1 eV.", "A label such as Zn1 counts that element's sites, in the structure's order.", "The formation energy is relative to fcc Ca and hcp Zn.", "Our list of phases has no other structure of this formula, so none was compared."], "values": {"formation_energy_eV_per_atom": -0.189, "energy_above_hull_meV_per_atom": 4, "cohesive_energy_eV_per_atom": 1.7, "band_gap_eV": 0.0, "states_at_fermi_level_per_eV_per_atom": 0.15, "unenhanced_sommerfeld_coefficient_mJ_per_K2_per_mol_of_atoms": 0.35, "density_g_per_cm3": 6.8, "volume_Å3_per_atom": 15.53, "magnetic_order": "none", "dimensions_of_bonding": 3, "is_polar": false, "nearest_neighbours_Å": {"Zn–Zn": 2.51, "Ca–Zn": 3.49}, "neighbours": {"Ca": "24 Zn at 3.49 Å", "Zn1": "12 Zn at 2.60 Å [icosahedron]", "Zn2": "10 Zn at 2.51 to 2.89 Å and 2 Ca at 3.49 Å"}, "lowest_mixture_of_other_formulas": [{"formula": "Ca4Zn51", "space_group": "R-3", "share_of_atoms": 0.982, "formation_energy_eV_per_atom": -0.196, "structure_is_from": "the Materials Project"}, {"formula": "Zn", "share_of_atoms": 0.018}], "energy_above_that_mixture_meV_per_atom": 4}, "measured": ["Measured: formation enthalpy -240 kJ/mol, or -0.178 eV/atom (D23).", "Measured: formation enthalpy -240 kJ/mol (D23)."], "structure": {"cell": {"a": 12.027}, "sites": [["Ca", "8a", 0.25, 0.25, 0.25], ["Zn", "8b", 0, 0, 0], ["Zn", "96i", 0, 0.1201, 0.1796]], "relaxed_in": "r²SCAN", "before_relaxation": {"source": "a calculated one from the Materials Project", "space_group": "Fm-3c", "cell": {"a": 12.042}, "sites": [["Ca", "8a", 0.25, 0.25, 0.25], ["Zn", "8b", 0, 0, 0], ["Zn", "96i", 0, 0.1201, 0.1797]]}}, "notes_on_the_results": {"notes": ["The relaxed crystal is itself among the listed phases, one from the Materials Project, and the Materials Project or the COD lists a sample in its space group.", "No lower state came from starting with parallel spins."]}, "run_times": {"relaxation_and_ground_state": ["r²SCAN single point, 4 runs (28 atoms): from 27 s (4×4×4 k-mesh, light settings) to 44 s (4×4×4 k-mesh, spin-polarised, light settings) on 4 vCPUs (AMD EPYC), summing to 2.4 min.", "r²SCAN relaxation, 2 runs (28 atoms): 14 s (5×5×5 k-mesh, 5 steps) and 17 s (6×6×6 k-mesh, 3 steps) on 16 vCPUs (AMD EPYC).", "r²SCAN single point with band energies (28 atoms, 5×5×5 k-mesh, bands at 29 k-points): 15 s on 16 vCPUs (AMD EPYC).", "Together these used 22 vCPU-minutes."]}}